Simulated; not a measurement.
{"formula": "MnSe2O5", "space_group": "C2/c", "property": "lattice thermal conductivity", "of": {"temperature_K": 600}, "method": {"name": "the phonons' Boltzmann equation with three-phonon, four-phonon and isotope scattering but none by spins, and wave-like tunnelling between branches, on forces from r²SCAN+U", "program": "The DFT code, phono3py 4.13 and FourPhonon 1.3, with our own scripts for the force constants", "known_error": "In our tests near 300 K, some in PBEsol, crystals that were too anharmonic for this method or had imaginary modes came out at 0.3 to 4 times the measured value."}, "notes": ["The crystal is taken as perfectly ordered, and any mixing of its elements on one kind of site, as in a solid solution, would usually lower the conductivity, and greatly if their masses differ widely.", "The forces are those of the antiferromagnetic state that was calculated, at 0 K. Heat that the spins carry is left out, and so is their scattering of phonons. That scattering would lower the lattice's part, above all where the spins are disordered. In our test at 300 K, MnF₂, MnO and MnTe, and NiO and Fe₂O₃ with a U, came out at 0.7 to 1.4 times their measured conductivities, but Cr₂O₃ at 3.4 times.", "An element's sites are numbered in the order in which the structure lists them.", "Wavevectors q are in the reciprocal axes of the conventional cell. After ≡ comes the shortest equivalent one.", "The remaining notes are on the crystal's structure and ground state.", "In our tests on oxides of divalent Mn or Ni, the gap in r²SCAN with a U was mostly too narrow, by up to 1.8 eV.", "r²SCAN+U can choose the wrong magnetic order, or give one to a crystal that really has none."], "caution": "Some of these results are doubtful; see the notes after them.", "values": {"conductivity_W_per_m_K": null}, "structure": {"cell": {"a": 8.039, "b": 10.951, "c": 5.881, "beta": 118.28}, "sites": [["Mn", "4e", 0, 0.0815, 0.25], ["Se", "8f", 0.1492, 0.3577, 0.1217], ["O", "4e", 0, 0.4203, 0.25], ["O", "8f", 0.154, 0.0663, 0.6712], ["O", "8f", 0.1901, 0.2146, 0.2282]], "relaxed_in": "r²SCAN+U (U = 1.7 eV on Mn)", "starting_structure": "a calculated one from the Materials Project"}, "ground_state": {"method": "r²SCAN+U", "program": "dft", "energy_above_hull_meV_per_atom": 0, "magnetic_order": "antiferromagnetic"}, "notes_on_the_results": {"notes": ["The conductivity isn't settled, since at 600 K the calculated widths of its phonons are on average 36.0% of their frequencies, counting none as over 100%, and we trust this perturbation theory only up to 8%. Without four-phonon scattering, whose calculated rates are unsure once they are so high, the mean width would be 10.0%. The fitted force constants give no imaginary phonon.", "The solution itself came to 0.85 W/(m K), as a mean over directions. That and the figures below may be far off, and count as no values. In our tests, crystals that were too anharmonic mostly came out at 0.4 to 0.9 times their measured conductivities, but CuI at 4 times. The force constants were fitted to the forces in 46 randomly displaced supercells, with Born charges found by perturbation theory with PBEsol+U, on the crystal as relaxed in that, with a U of 3.9 eV on Mn.", "By direction, the solution came to 1.01 W/(m K) along a, 0.99 along b and 0.64 along c, and its principal values are 0.55, 0.99 and 1.01. The lowest lies 2° from the normal to a and b.", "The heat capacity is 2.69 MJ/(m³ K). In displacements as large as classical thermal motion's, the cubic forces are 23% of the harmonic ones. The strongest bonds set that figure, which says little of a loosely held atom. Over all the modes, most of which carry little heat, the phonons' widths are on average 36.0% of their frequencies, and would be 10.0% without four-phonon scattering. Four-phonon collisions make 57% of the scattering of those that carry the heat.", "Half of the heat is carried by phonons below 221 cm⁻¹, and nine tenths below 818, in a spectrum that reaches 904 and whose widest gap runs from 665 to 740. Half is carried by free paths of over 0.19 nm, in modes that hold 9.3% of the heat capacity. Half is carried by phonons that are faster than 1.4 km/s, and half by those that live longer than 0.14 ps. These medians follow whichever modes still carry the heat, so more scattering can raise them.", "By frequency, in steps of 100 cm⁻¹ from zero, the shares of the heat are 21, 23, 19, 10, 4, 5, 2, 5 and 11%. By branch, counted from the lowest at each wavevector, the first 6 carry 8, 5, 3, 1, 2 and 1%, and the other 42 together 81%.", "These are the 8 modes with the largest shares of the heat on this mesh of 450 wavevectors, each with its number of equivalent wavevectors, its frequency, speed and lifetime, and their joint share: branch 1 at q = (0, 0, 1/9), ×2, 13 cm⁻¹, 1.7 km/s, 4.7 ps, 2.0%; branch 1 at q = (1/5, 0, −1/9), ×2, 16 cm⁻¹, 2.1 km/s, 1.8 ps, 1.5%; branch 2 at q = (1/5, 1/5, 0), ×4, 30 cm⁻¹, 2.6 km/s, 0.75 ps, 1.3%; branch 1 at q = (1/5, 1/5, −1/9), ×4, 21 cm⁻¹, 1.9 km/s, 1.2 ps, 1.2%; branch 2 at q = (0, 1/5, 1/9), ×4, 22 cm⁻¹, 2.5 km/s, 0.66 ps, 1.0%; branch 40 at q = (1/5, 2/5, −2/9), ×4, 571 cm⁻¹, 6.2 km/s, 0.12 ps, 0.7%; branch 1 at q = (0, 1/5, 1/9), ×4, 20 cm⁻¹, 1.9 km/s, 0.78 ps, 0.7%; branch 29 at q = (0, 0, 1/9), ×2, 332 cm⁻¹, 7.2 km/s, 0.13 ps, 0.6%. The modes nearest Γ also stand for the longer waves that the mesh misses, so their shares, and those of the lowest frequencies, depend on the mesh. The four-phonon rates are sampled at random, so the lifetime and share of a mode that is scattered mostly that way can be far off.", "It would be 45% higher without four-phonon scattering, the same with one isotope of each element, and the same by relaxation times, which treat every collision as resisting the flow. Tunnelling between modes gives 88% of it, or 0.75 W/(m K), which is left out of the shares of the heat above. In grains of 100 nm, whose walls scatter every phonon, it is 0.85 W/(m K), or 100% as much. Of the heat in those grains, tunnelling aside, half is carried below 221 cm⁻¹ and nine tenths below 818, and the lowest three branches carry 15%. With the bulk crystal's tunnelling, the conductivity within such a grain is 1.01 W/(m K) along a, 0.99 along b and 0.64 along c. Tunnelling isn't calculated again for the mean values without four-phonon scattering, with one isotope of each element and in grains, but is held at 0.75 W/(m K).", "By the fitted force constants, the lowest optical mode at Γ is 39 cm⁻¹, with 77% of its kinetic energy on O (55% on O1 and 21% on O2), 12% on Se and 11% on Mn; and the lowest mode of the waves that double the cell, at the zone-boundary point q = (1, 0, 0) ≡ (0, 1, 0), is 32 cm⁻¹, with 58% of its kinetic energy on O (29% on O1 and 28% on O2), 24% on Mn and 18% on Se. Under 40 cm⁻¹ the fit can be off by tens of cm⁻¹, and can hide a weak instability.", "At 600 K its phonons are strongly damped. Heat then also shifts their frequencies, which is left out, and can change the value by a third or more. The widths and the four-phonon share may be too high, and the conductivity too low, since the crystal has stiff bonds, with phonons up to 904 cm⁻¹, and where such bonds swing, as in a molecular ion, this method can overstate four-phonon scattering.", "A separate calculation of its harmonic spectrum, by frozen waves, found no imaginary mode at its own wavevectors."]}, "run_times": {"this_property": ["Drawing of randomly displaced supercells: 3 s on 4 vCPUs (AMD EPYC).", "r²SCAN+U single point, 50 runs (spin-polarised): from 16 s (96 atoms, 2 k-points) to 2.5 min (160 atoms, 6 k-points) on 16 vCPUs (AMD EPYC), summing to 47 min.", "PBEsol+U single point (32 atoms, 24 k-points, spin-polarised): 25 s on 4 vCPUs (AMD EPYC).", "PBEsol+U single point (32 atoms, 90 k-points, spin-polarised): 21 s on 16 vCPUs (AMD EPYC).", "PBEsol+U relaxation (32 atoms, 24 k-points, spin-polarised, 9 steps): 23 s on 16 vCPUs (AMD EPYC).", "PBEsol+U single point with band energies, 3 runs (32 atoms, 90 k-points, spin-polarised): from 28 s (bands at 27 k-points) to 50 s (bands at 80 k-points) on 16 vCPUs (AMD EPYC), summing to 1.8 min.", "PBEsol+U DFPT permittivity and Born charges with their ground state (32 atoms, 40 k-points, 48-point k-mesh for the field's response in a reduced basis, spin-polarised): 13 min on 16 vCPUs (AMD EPYC).", "phono3py and FourPhonon, phonon Boltzmann transport with three-phonon scattering and randomly sampled four-phonon processes, after a fit of force constants to given forces (16 atoms, 450 three-phonon q-points): 5.6 min on 16 vCPUs (Intel Xeon).", "Together these used 18 vCPU-hours."]}}